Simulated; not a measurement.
{"step": "Ru(cymene)(tmm)* → Ru(cyclo[C(CH(CH3)2)CHCHC(CH2)CHCH])(tmm)* + H*", "covered_by": "O*, 12 in the cell, or 7.5 a nm²", "abbreviations": {"tmm": "trimethylenemethane, C4H6", "cymene": "p-cymene, C10H14"}, "face": "Ru(0001)", "about": "Part of a network of reactions for the thermal atomic layer deposition of Ru on itself. The slab was cut from the crystal at rev-vdW-DF2's lattice (a = 2.711, c = 4.276 Å), and is 6.4 Å thick, with its lowest 50% of atoms held. In rev-vdW-DF2's tests of this slab with Cl, CO and an adatom, a finer k-mesh than the energies' moved an energy of adsorption by up to 0.01 eV (0.5%), a wider cell (where the site was the same) by 0.01 eV (0.6%), and more held layers by 0.07 eV (3.3%), where the percentages are of those energies' mean size.", "method": "Plane-wave PAW DFT in our DFT code. rev-vdW-DF2 made the structures and vibrations, from starts that learned potentials proposed, and r²SCAN+rVV10, optB88-vdW and RPBE are single points on those structures. optB88-vdW is close kin to rev-vdW-DF2, so their agreement shows little. RPBE has no dispersion, so it binds large fragments too weakly, to the slab and to each other. A star marks what is adsorbed. Energies are electronic, with no zero-point energy unless they say so. PET-MAD ran with D3 dispersion. The slab is Ru100, with its lowest 50 atoms held, in a cell of 1.59 nm² by 25 Å, with a dipole correction. Its k-mesh is 2×2 shifted for structures and 3×3 shifted for energies, which are extrapolated from a Gaussian smearing of 0.2 eV. Each energy had a search for lower electronic states. rev-vdW-DF2's also tested for a magnet, and the other methods have spin only where it found one. In a bond or a structure the slab's atoms are marked (s) and the layer's (l), and z is from the slab's highest atom under the layer alone. Atoms count as bonded within 1.22 times the sum of their covalent radii plus 0.1 Å, and hollows of different stacking aren't told apart. Wavenumbers are with the slab held still, so by the reduced mass the stretch of a bond to one of its atoms is too low, by up to about half where that atom is much the lighter. The layer is held still too, so the stretch of a heavy atom's bond to one of its light atoms can be several times too low. The layer's copies are spectators, and whatever the equation names is added to them. Every structure has that same count, which stay whole on the slab but are arranged anew, and its energy is taken against the layer alone, as its own search arranged it, which needn't be the lowest way. What is added can squeeze the spectators into the rest of a small cell, which can cost more than on a wide face at this coverage. Only a metal atom that is added, bare or in a complex, may bond to spectators, and not if one of its ligands is their like. Any other bond to one counts as another species, and so as another step. Whether such a layer would form, or last at a process's temperature, isn't tested here. Each reactant and product is at its lowest found, in a cell of its own with the whole layer. But Ru(cymene)(tmm)* was sought by landing the free molecule, so a lower form may lie behind a barrier. A path may pass through such a form, and the values still count from the given one.", "the_layer_alone_in_rev-vdW-DF2": {"copies_by_their_bonds": {"O to 3 Ru": 12}}, "search": "The learned potential PET-MAD began 18 scans and 40 guesses with the bonds half made, tried tops in 64 further arrangements of the spectators, and refined the lowest. DFT tried 3 of its lowest paths, and a lower one may exist. Moves between sites, of the spectators too, are taken to be faster than the step.", "known_errors": ["Against 15 barriers of small molecules on Ru, Rh, Ir and NiAl, derived from measurements (three are those of functionals that match molecular beams, one of them RPBE), the mean absolute error was 0.41 eV (46% of the mean size) in rev-vdW-DF2, 0.50 (55%) in r²SCAN+rVV10, 0.35 (39%) in optB88-vdW and 0.16 (18%) in RPBE. On average rev-vdW-DF2 put the 7 from the gas 0.56 eV (77%) too low, the 5 splittings on the surface 0.29 eV (31%) too low and the 3 recombinations 0.28 eV (22%) too high. In rev-vdW-DF2, 29 differences between them of over 0.2 eV (0.87 on average) were 58% off, and 86% had the right sign. So rev-vdW-DF2 missed our pass mark (0.2 eV and 25%, with differences under 50% off and 85% right in sign). RPBE met it. Trends between faces are barely tested. No measured case had a halogen, a precursor or a large ligand, or was on Mo or a silicide.", "In all 26 whole reactions that were checked against tabulated enthalpies (of metal halides, carbonyls and RuO₄), all four methods put the way from the gaseous precursor to the film too far uphill, by a mean 1.6 to 1.9 eV a molecule (47% to 57% of the mean size). Their spread doesn't show this error, and how it's shared among the steps is unknown.", "That check is of clean faces. Among spectators only two values were checked, water's binding among O on Ru and CO's barrier to burning among O on Rh (with 0.44 of a layer, against the measured 0.5), and the mean absolute error was 0.18 eV (20% of the mean size) in rev-vdW-DF2, 0.33 (37%) in r²SCAN+rVV10, 0.18 (21%) in optB88-vdW and 0.27 (30%) in RPBE. These are too few for a pass.", "A lower arrangement may exist. A fragment that is no step's reactant has seldom had such a start.", "Of 161 random states and tops on covered faces, a search twice as long from another seed found one lower by over 0.1 eV for 29 (18%), by 1.12 eV at most, and only a higher one for 25. It found one for 1 of the 2 that had none.", "In 14 random cases with no spin in the narrower cells, VASP's r²SCAN+rVV10 gave the saddles' heights over their two ends within 0.008 eV of this program's on average (1.0% of their mean size), and 0.04 eV at worst."], "outcome": "The top is a saddle that was converged on DFT's forces, with a negative curvature along its mode. DFT relaxations from its two sides gave the structures before and after it. Those could stop at 0.05 eV/Å, so either may be a shelf and no true minimum.", "top_above_the_reactants_eV": {"covered": {"rev-vdW-DF2": 0.71, "r²SCAN+rVV10": 0.65, "optB88-vdW": 0.92, "RPBE": 1.72, "range": "1.07 eV, 107% of their mean size (0.27 eV without RPBE)"}, "clean": {"rev-vdW-DF2": 0.33, "r²SCAN+rVV10": 0.34, "optB88-vdW": 0.41, "RPBE": 0.38}}, "top_above_the_free_molecule_eV": {"covered": {"rev-vdW-DF2": -0.87, "r²SCAN+rVV10": -1.27, "optB88-vdW": -0.81, "RPBE": 2.11, "range": "3.38 eV, 267% of their mean size (0.46 eV without RPBE)", "signs": "differ, but only by RPBE's"}, "clean": {"rev-vdW-DF2": -1.46, "r²SCAN+rVV10": -1.94, "optB88-vdW": -1.32, "RPBE": 1.42}}, "rise_of_the_top_from_the_clean_face_eV": {"rev-vdW-DF2": 0.6, "r²SCAN+rVV10": 0.67, "optB88-vdW": 0.51, "RPBE": 0.69, "range": "0.18 eV, 29% of their mean size (0.16 eV without RPBE)", "signs": "agree"}, "rates": {"about": "By transition-state theory, at kT/h over the highest in free energy of the top and the two sides, with no tunnelling, diffusion or count of equivalent paths. Where two fragments meet, a constant is per site, and is to be multiplied by both coverages. The adsorbate's atoms vibrate harmonically on a rigid slab, with imaginary modes and those under 50 cm⁻¹ raised to that, which understates the entropy of what is loosely bound. They leave out the layer's own vibrations and the entropy of its arrangements. The products apart have no energy here, so no rise to them is counted.", "°C": [200, 300, 400], "forward": {"rev-vdW-DF2_zero_point_change_to_the_top_eV": -0.14, "rev-vdW-DF2_prefactor_over_the_top_at_300_°C_per_s": "5.9e+11", "log10_rate_constant_per_s": {"rev-vdW-DF2": [5.6, 6.7, 7.5], "r²SCAN+rVV10": [6.2, 7.2, 7.9], "optB88-vdW": [3.4, 4.9, 6.0], "RPBE": [-5.1, -2.2, -0.1], "range": [11.3, 9.4, 8.0], "range_without_RPBE": [2.8, 2.3, 1.9]}}, "from_the_gas": {"about": "Of an ideal gas that is trapped at every collision, and then either leaves or takes this step, on 15 sites a nm². It assumes a free way to where the path begins, which may be a ready hole in the layer, so the real chance may be orders of magnitude lower.", "collisions_per_site_and_s_at_10_Pa": [4700.0, 4300.0, 4000.0], "log10_chance_per_collision_if_the_way_in_is_free": {"rev-vdW-DF2": [0.0, 0.0, -0.1], "r²SCAN+rVV10": [0.0, 0.0, 0.0], "optB88-vdW": [0.0, 0.0, -0.1], "RPBE": [-28.0, -24.2, -21.5], "range": [28.0, 24.2, 21.5], "range_without_RPBE": [0.0, 0.0, 0.1]}}}, "in_rev-vdW-DF2": {"apart": {"Ru(cymene)(tmm)*": "C to 1 Ru (×2)"}, "along_the_path": {"before": {"eV_against_the_top_on_the_structures_mesh": -0.27, "parting_C12–H15_Å": 1.14, "bonded": "H to 1 Ru; C to 1 Ru (×2)"}, "top": {"eV_against_the_top_on_the_structures_mesh": 0.0, "parting_C12–H15_Å": 1.47, "bonded": "C to 1 Ru (×3); H to 1 Ru"}, "after": {"eV_against_the_top_on_the_structures_mesh": -0.46, "parting_C12–H15_Å": 2.25, "bonded": "C to 1 Ru (×3); H to 3 Ru"}}, "at_the_top": {"bonds_to_the_slab_Å": {"C12–Ru(s)": [2.3], "H15–Ru(s)": [1.7], "C17–Ru(s)": [2.27], "C34–Ru(s)": [2.27]}, "own_bonds_Å": {"Ru1–C2": 2.17, "Ru1–C5": 2.03, "C2–C5": 1.44, "Ru1–C6": 2.17, "C5–C6": 1.44, "Ru1–C9": 2.18, "C5–C9": 1.44, "Ru1–C16": 2.25, "C12–C16": 1.48, "Ru1–C17": 2.31, "C16–C17": 1.47, "Ru1–C19": 2.19, "C17–C19": 1.45, "Ru1–C21": 2.3, "C19–C21": 1.45, "C21–C22": 1.53, "C22–C24": 1.53, "C22–C28": 1.53, "Ru1–C32": 2.19, "C21–C32": 1.45, "Ru1–C34": 2.31, "C16–C34": 1.47, "C32–C34": 1.46}, "bader_charge_e": 0.16, "bader_charges_e": {"Ru1": 0.69, "C2": -0.13, "C5": -0.06, "C6": -0.13, "C9": -0.14, "C12": -0.12, "C16": -0.09, "C17": -0.19, "C19": -0.12, "C21": -0.12, "C22": 0.06, "C24": 0.02, "C28": 0.01, "C32": -0.12, "C34": -0.19}, "work_function_eV": {"the_layer_alone": 6.06, "with_it": 4.65}, "wavenumbers_cm-1": "868i 32 46 51 79 86 101 104 117 136 167 171 197 240 245 296 301 304 343 354 368 371 390 393 417 425 425 434 458 466 494 541 592 596 660 743 751 754 761 765 820 839 862 871 884 889 893 902 905 915 932 948 949 978 1010 1012 1013 1021 1084 1100 1111 1117 1124 1161 1184 1228 1253 1261 1285 1298 1328 1335 1353 1367 1372 1392 1407 1416 1425 1442 1444 1447 1448 1455 1468 1751 2591 2947 2949 2964 3015 3019 3019 3026 3034 3035 3035 3038 3049 3057 3104 3112 3121 3123 3124", "to_the_nearest_spectators_Å": ["H18–O(l) 2.32", "H30–O(l) 2.45", "H35–O(l) 2.45"], "structure_Å": "Ru1 0.00 0.00 4.03; C2 -0.97 0.84 5.78; H3 -1.02 1.93 5.76; H4 -1.88 0.33 6.09; C5 0.30 0.21 6.03; C6 0.28 -1.22 5.81; H7 -0.60 -1.78 6.12; H8 1.22 -1.77 5.81; C9 1.42 0.87 5.44; H10 1.44 1.97 5.41; H11 2.40 0.38 5.43; C12 2.27 1.45 2.20; H13 2.10 2.43 2.67; H14 3.08 0.90 2.69; H15 3.21 2.05 1.24; C16 1.02 0.66 2.14; C17 1.08 -0.80 2.16; H18 2.04 -1.27 2.38; C19 -0.12 -1.55 2.48; H20 0.00 -2.61 2.69; C21 -1.44 -0.96 2.52; C22 -2.66 -1.79 2.93; H23 -3.17 -2.10 1.97; C24 -3.71 -1.00 3.71; H25 -4.59 -1.64 3.89; H26 -4.08 -0.12 3.16; H27 -3.31 -0.67 4.67; C28 -2.31 -3.10 3.64; H29 -1.78 -2.90 4.59; H30 -1.70 -3.77 3.03; H31 -3.25 -3.64 3.88; C32 -1.47 0.48 2.48; H33 -2.40 1.01 2.67; C34 -0.30 1.30 2.15; H35 -0.35 2.37 2.41; Ru(s) 2.37 1.44 -0.10; Ru(s) 1.01 -0.93 -0.11; Ru(s) -0.36 1.44 -0.11; O(l) 3.69 -2.41 1.23; O(l) -0.36 -4.71 1.20; O(l) -0.32 4.51 1.23"}}, "notes": ["In RPBE the reactant lies above the free molecule at this structure, so barriers and rates from that state mean little there."], "doubts": ["The barrier to getting through the layer from the gas has no estimate here, and may be what limits this step."], "run_times": ["a search for a fragment's layers with the learned potential PET-MAD (137 atoms): 3,325 s on 16 vCPUs (AMD EPYC).", "anneals by molecular dynamics, and relaxations with a learned potential, and not DFT (112 atoms): 113 s on one shared H100.", "relaxations with a learned potential, and not DFT (112 atoms): 1 s on one shared H100.", "rev-vdW-DF2 relaxation of a slab in our DFT code, 4 runs (112 atoms): 83 to 99 s each on 16 vCPUs (AMD EPYC).", "rev-vdW-DF2 single point on a slab in our DFT code, with a search for lower electronic states, 4 runs (112 to 147 atoms): 46 to 1,462 s each on 16 vCPUs (AMD EPYC).", "a search for a fragment's poses with the learned potential PET-MAD (135 atoms): 1,266 s on 16 vCPUs (AMD EPYC).", "a search for a step's saddles with the learned potential PET-MAD, 2 runs (135 to 147 atoms): 866 to 2,514 s each on 16 vCPUs (AMD EPYC).", "a search for a fragment's poses among spectators with the learned potential PET-MAD (147 atoms): 687 s on 16 vCPUs (AMD EPYC).", "rev-vdW-DF2 search for a saddle and its ends in our DFT code, with the learned potential PET-MAD choosing the steps (147 atoms): 2,679 s on 16 vCPUs (AMD EPYC).", "r²SCAN+rVV10 single point on a slab in our DFT code, with a search for lower electronic states, 2 runs (112 to 147 atoms): 355 to 363 s each on 16 vCPUs (AMD EPYC).", "optB88-vdW single point on a slab in our DFT code, with a search for lower electronic states, 2 runs (112 to 147 atoms): 110 to 141 s each on 16 vCPUs (AMD EPYC).", "RPBE single point on a slab in our DFT code, with a search for lower electronic states, 2 runs (112 to 147 atoms): 75 to 143 s each on 16 vCPUs (AMD EPYC, Intel Xeon).", "rev-vdW-DF2 force constants of an adsorbate by finite differences in our DFT code, 6 runs (147 atoms): 1,643 to 2,642 s each on 16 vCPUs (AMD EPYC, Intel Xeon)."]}